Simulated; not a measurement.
{"formula": "CoSb3", "space_group": "Im-3", "property": "relaxed structure and ground state", "method": {"name": "B3LYP", "program": "dft", "in_general": "The crystal is relaxed with density functional theory in a plane-wave PAW code, using B3LYP, a hybrid functional that was fitted to molecules, with a fifth of exact exchange, with spin. DFT starts from a learned potential's guess (PET-MAD or PET-OMat) where that lies near the starting structure, and from the starting structure too where the guess goes far. A few collinear magnetic orders are tried wherever a moment survives, and the relaxation keeps the starting symmetry unless such an order lowers it. All this is at 0 K, for perfectly ordered crystals, without zero-point energy, spin–orbit coupling, a Hubbard U or long-range dispersion forces. Here r²SCAN relaxes each crystal first and searches its magnetic orders. B3LYP then relaxes it again on a coarser k-mesh, and its energy is corrected to the usual mesh by the change that r²SCAN shows between the two. In HSE06, where we tested it, that leaves an error of about 2 meV per atom in an insulator, and up to 20 in a metal. Where both functionals give a crystal no moments and a gap of over 0.15 eV, and r²SCAN shows that the coarser mesh displaces its structure, that is corrected in the same way.", "caveats": ["The hcp Co that was compared keeps the crystal's symmetry. In our tests in HSE06, a state of its d orbitals with lower symmetry lay up to 0.11 eV per atom below that, though still above fcc Co.", "If this gap lies between the filled and the empty d levels of Co, a hybrid may overstate it, since in pyrite HSE06 sets such levels over 1 eV farther apart than GW does (Zhang and Jiang, 2021, Front. Chem. 9, 747972)."]}, "notes": ["The hcp Co that was compared keeps the crystal's symmetry. In our tests in HSE06, a state of its d orbitals with lower symmetry lay up to 0.11 eV per atom below that, though still above fcc Co."], "values": {"volume_Å3_per_atom": 24.23, "density_g_per_cm3": 7.27, "band_gap_eV": 0.79, "least_direct_gap_eV": 0.79, "magnetic_order": "none"}, "structure": {"cell": {"a": 9.187}, "sites": [["Co", "8c", 0.25, 0.25, 0.25], ["Sb", "24g", 0, 0.1569, 0.3355]], "relaxed_in": "B3LYP", "starting_structure": "a measured one from the Crystallography Open Database", "before_relaxation": {"space_group": "Im-3", "cell": {"a": 9.035}, "sites": [["Co", "8c", 0.25, 0.25, 0.25], ["Sb", "24g", 0, 0.1602, 0.3351]]}}, "measured": ["Measured at an unlisted temperature: a = 9.035 Å (Acta Chemica Scandinavica A 28, 99, 1974; COD 9015513). The relaxed volume is 5.1% larger. In the measured cell, the relaxed fractional coordinates put every atom within 0.03 Å of its measured place."], "notes_on_the_results": {"notes": ["Relaxed CoSb₃: space group Im-3, 16 atoms in the primitive cell, 24.23 Å³ per atom, 7.27 g/cm³", "Neighbours: Co has 6 Sb at 2.57 Å [octahedron, angles 86 to 94°]. Sb has 2 Co at 2.57 Å (126° apart) and 2 Sb at 2.88 and 3.02 Å.", "Elemental Sb couldn't be calculated in B3LYP, so there is no formation energy.", "Magnetism: no moments. No lower state with moments came from a search in r²SCAN, or from a start with high spins in B3LYP.", "r²SCAN had relaxed the crystal to 23.21 Å³ per atom.", "Band gap (B3LYP): 0.79 eV, direct, at Γ. If this gap lies between the filled and the empty d levels of Co, a hybrid may overstate it, since in pyrite HSE06 sets such levels over 1 eV farther apart than GW does (Zhang and Jiang, 2021, Front. Chem. 9, 747972). On this structure r²SCAN's gap is 0.25 eV, and direct."]}, "run_times": {"this_calculation": ["r²SCAN single point, 7 runs (16 atoms): from 14 s (3×3×3 k-mesh) to 32 s (128 k-points) on 4 vCPUs, summing to 3.0 min.", "r²SCAN relaxation (16 atoms, 4×4×4 k-mesh, 5 steps): 19 s on 16 vCPUs (Intel Xeon).", "B3LYP single point, 4 runs (16 atoms): from 82 s (3×3×3 k-mesh) to 3.0 min (4×4×4 k-mesh) on 16 vCPUs (AMD EPYC), summing to 8.6 min.", "B3LYP relaxation, 2 runs (16 atoms, 5 steps): 3.2 min (3×3×3 k-mesh) and 8.6 min (32 k-points) on 16 vCPUs (AMD EPYC).", "r²SCAN single point with band energies (16 atoms, 4×4×4 k-mesh, bands at 38 k-points): 8 s on 16 vCPUs (AMD EPYC).", "r²SCAN single point with band energies, 2 runs (16 atoms, 4×4×4 k-mesh, bands at 2 k-points): 18 to 19 s each on 4 vCPUs (AMD EPYC).", "B3LYP single point with band energies, 2 runs (16 atoms, 4×4×4 k-mesh, bands at 2 k-points): 1.9 to 2.2 min each on 16 vCPUs (AMD EPYC).", "Together these used 6.9 vCPU-hours."]}}